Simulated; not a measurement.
{"formula": "C10H6Cd2Cl4CuN4O4", "space_group": "C2/c", "property": "Bader charges", "method": {"name": "r²SCAN+rVV10, with Bader's analysis of the density", "program": "our DFT code", "known_error": "In our tests on over 100 crystals, our DFT code's and VASP's mean charges of an element differed by 0.01 e in the median, and by about 0.3 e at most, in perchlorates, where our DFT code's match a calculation with all the electrons."}, "notes": ["Sites are numbered by element in the order of the structure's list, and are given only where an element's atoms differ by 0.05 e or more.", "A Bader charge is not an oxidation state: in a salt it's usually smaller, and in an alloy it also counts how the atoms share the space.", "Our own script averages the atoms' charges, and gives any maximum of the density on a bond between two like atoms of a non-metal or metalloid to those atoms.", "The remaining notes are on the crystal's structure and ground state.", "r²SCAN binds monovalent Cu in oxides too weakly against divalent Cu and the metal, by about 0.1 eV for each Cu atom in our test against measurement. So it makes Cu₂O unstable against CuO and Cu, though the real one is stable. r²SCAN binds monovalent Cu in halides too weakly against divalent Cu and the metal, by 0.3 to 0.5 eV for each Cu atom in our tests against measurement. So it makes the real CuCl, CuBr and CuI unstable, and halides with less Cu too stable.", "Without a U, the gap in r²SCAN+rVV10 of a compound with moments on an open d shell can be several times too narrow.", "r²SCAN+rVV10 can choose the wrong magnetic order, or give one to a crystal that really has none."], "caution": "The crystal's structure or ground state is in some doubt; see the notes after the results.", "structure": {"cell": {"a": 14.924, "b": 9.042, "c": 13.429, "beta": 101.28}, "sites": [["Cu", "4c", 0.25, 0.25, 0], ["Cd", "8f", 0.0544, 0.087, 0.6344], ["C", "8f", 0.1077, 0.3367, 0.467], ["C", "8f", 0.1429, 0.4704, 0.4396], ["C", "8f", 0.1775, 0.3733, 0.6329], ["C", "8f", 0.2123, 0.4942, 0.1063], ["C", "8f", 0.2296, 0.1061, 0.8188], ["O", "8f", 0.203, 0.0622, 0.7301], ["O", "8f", 0.213, 0.2315, 0.8535], ["N", "8f", 0.1246, 0.2897, 0.5631], ["N", "8f", 0.194, 0.4461, 0.0102], ["H", "8f", 0.065, 0.2676, 0.4108], ["H", "8f", 0.1289, 0.488, 0.8625], ["H", "8f", 0.1912, 0.3363, 0.7112], ["Cl", "4e", 0, 0.1095, 0.25], ["Cl", "4e", 0, 0.7119, 0.25], ["Cl", "8f", 0.0909, 0.1171, 0.0116]], "relaxed_in": "r²SCAN+rVV10", "starting_structure": "a measured one from the Crystallography Open Database"}, "values": {"mean_charges_e": {"Cu": 1.2, "Cd": 1.27, "C": 0.8, "O": -1.22, "N": -1.3, "H": 0.17, "Cl": -0.67}, "charges_of_unlike_sites_e": {"C1": 0.56, "C2": 0.56, "C3": 0.57, "C4": 0.53, "C5": 1.78}, "mean_basin_volumes_Å3": {"Cu": 9.6, "Cd": 15.6, "C": 9.2, "O": 16.0, "N": 13.9, "H": 5.4, "Cl": 31.4}}, "ground_state": {"method": "r²SCAN+rVV10", "program": "our DFT code", "energy_above_hull_meV_per_atom": 202, "magnetic_order": "antiferromagnetic", "kind_of_order_is_decided_in_this_method": false}, "notes_on_the_results": {"notes": ["The basins leave out 8% of the cell, where the density is under 0.001 electrons per bohr³.", "The remaining notes are on the crystal's structure and ground state.", "The magnetic order is undecided, since the lowest states are too close to rank with confidence. The spins lie 8.1 Å or more apart and hardly couple, so they would be paramagnetic at all but the lowest temperatures."]}, "run_times": {"this_property": ["Our DFT code, r²SCAN+rVV10 single point with Bader charges (62 atoms, 48 k-points, spin-polarised): 3.5 min on 16 vCPUs (AMD EPYC)."]}}